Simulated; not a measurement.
{"formula": "MgRuGe2", "space_group": "Cmcm", "property": "Bader charges", "method": {"name": "r²SCAN, with Bader's analysis of the density", "program": "our DFT code", "known_error": "In our tests on over 100 crystals, our DFT code's and VASP's mean charges of an element differed by 0.01 e in the median, and by about 0.3 e at most, in perchlorates, where our DFT code's match a calculation with all the electrons."}, "notes": ["A Bader charge is not an oxidation state: in a salt it's usually smaller, and in an alloy it also counts how the atoms share the space.", "Our own script averages the atoms' charges, and gives any maximum of the density on a bond between two like atoms of a non-metal or metalloid to those atoms.", "Electrons between the atoms, as in an electride, count as an atom's unless the density has a maximum there."], "values": {"mean_charges_e": {"Mg": 1.6, "Ru": -1.0, "Ge": -0.3}, "mean_basin_volumes_Å3": {"Mg": 5.8, "Ru": 20.3, "Ge": 18.7}}, "structure": {"cell": {"a": 3.263, "b": 9.833, "c": 7.929}, "sites": [["Mg", "4c", 0, 0.0493, 0.25], ["Ru", "4c", 0, 0.7753, 0.25], ["Ge", "8f", 0, 0.3647, 0.0307]], "relaxed_in": "r²SCAN", "starting_structure": "a calculated one from the Alexandria database"}, "ground_state": {"method": "r²SCAN", "program": "our DFT code", "energy_above_hull_meV_per_atom": 62, "magnetic_order": "none"}, "run_times": {"this_property": ["Our DFT code, r²SCAN single point with Bader charges (8 atoms, 750 k-points): 45 s on 4 vCPUs (Intel Xeon)."]}}